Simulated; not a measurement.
{"formula": "Ta4AlC3", "space_group": "P6_3/mmc", "property": "a calculation that gave no result", "of": "the optical frequencies, with the atoms that move in each", "method": {"name": "lattice dynamics at Γ, starting from the crystal as relaxed in MS2", "program": "VASP 6.6.1", "in_general": "The harmonic frequencies at the zone centre of the primitive cell are calculated in the ground state's own method and magnetic order, for a metal or an insulator. They leave out the longitudinal shift, anharmonicity and the rest of the zone, so they can't show that a crystal is stable. Against 15 or more crystals' measurements, r²SCAN's and HSE06's highest frequency was typically 2 or 3% off, more if soft. Our DFT code gives the force constants, or VASP the forces on displaced atoms, from which our own scripts take them. The scripts impose the crystal's symmetry and the acoustic sum rule, and find the modes.", "caveats": ["Two forms have this group. This is α, of the Ti₄AlN₃ type, and β is calculated apart."]}, "notes": ["Its times may leave out other runs that it had begun."], "structure": {"cell": {"a": 3.112, "c": 24.079}, "sites": [["Ta", "4e", 0, 0, 0.1573], ["Ta", "4f", "1/3", "2/3", 0.0552], ["Al", "2c", "1/3", "2/3", 0.25], ["C", "2a", 0, 0, 0], ["C", "4f", "1/3", "2/3", 0.6079]], "relaxed_in": "MS2", "starting_structure": "a measured one from the Crystallography Open Database"}, "notes_on_the_results": {"notes": ["The electrons did not reach self-consistency in VASP."]}, "run_times": {"this_calculation": ["VASP, MS2 forces in one displaced cell for Γ phonons, with its SCF unconverged (16 atoms, 512 k-points): 38 min on 16 vCPUs (AMD EPYC)."]}}